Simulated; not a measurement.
{"formula": "BaCaMoF7", "space_group": "P2_1/c", "property": "electric field gradients and quadrupole couplings", "method": {"name": "r²SCAN+U (U = 2.7 eV on Mo)", "program": "dft", "known_error": "In our tests on 74 crystals, none a known magnet or with a U, 83 quadrupole couplings lay typically 10% from the measured ones, but small ones can be far off, and in four salts with nearly degenerate d orbitals Fe's Mössbauer splittings were mostly 1.6 to 3 times too large."}, "notes": ["The gradients are for atoms at rest. Vzz is the tensor's principal value of largest size. A coupling is the size of eQVzz/h, for the isotope's tabulated quadrupole moment Q (Stone, IAEA, INDC(NDS)-0833, 2021). A site's number counts its element's sites in the structure's order.", "The gradients are those of the magnetic state, whose order, uneven filling of the orbitals or slight distortion can give a site a gradient or an asymmetry that the structure's symmetry forbids. Where it makes a site's atoms differ, the largest is given. An NQR line leaves out the hyperfine field of that order, which would split it.", "The remaining notes are on the crystal's structure and ground state.", "The gap in r²SCAN+U may be too narrow, but a U on Mo or W can also open a gap in a crystal that is really a metal.", "r²SCAN+U can choose the wrong magnetic order, or give one to a crystal that really has none."], "caution": "The crystal's structure or ground state is in some doubt; see the notes after the results.", "values": {"sites": {"Ba": {"Vzz_1e21_V_per_m2": 5.32, "asymmetry": 0.69, "Vzz_axis": "at 64° to its shortest bond (to F)", "isotope": "137Ba", "quadrupole_coupling_size_MHz": 30.3, "highest_NQR_line_MHz": 16.3}, "Ca": {"Vzz_1e21_V_per_m2": 1.79, "asymmetry": 0.67, "isotope": "43Ca", "quadrupole_coupling_size_MHz": 1.76, "highest_NQR_line_MHz": 0.36}, "Mo": {"Vzz_1e21_V_per_m2": -3.0, "asymmetry": 0.69, "isotope": "95Mo", "quadrupole_coupling_size_MHz": 1.6, "highest_NQR_line_MHz": 0.445}, "F1": {"Vzz_1e21_V_per_m2": 6.79, "asymmetry": 0.19}, "F2": {"Vzz_1e21_V_per_m2": -1.67, "asymmetry": 0.69}, "F3": {"Vzz_1e21_V_per_m2": 6.67, "asymmetry": 0.28}, "F4": {"Vzz_1e21_V_per_m2": 5.84, "asymmetry": 0.1}, "F5": {"Vzz_1e21_V_per_m2": 6.58, "asymmetry": 0.45}, "F6": {"Vzz_1e21_V_per_m2": 7.32, "asymmetry": 0.35}, "F7": {"Vzz_1e21_V_per_m2": 6.33, "asymmetry": 0.16}}}, "structure": {"cell": {"a": 5.709, "b": 10.952, "c": 9.654, "beta": 90.91}, "sites": [["Ba", "4e", 0.2264, 0.1512, 0.4772], ["Ca", "4e", 0.198, 0.5724, 0.3594], ["Mo", "4e", 0.3063, 0.6558, 0.704], ["F", "4e", 0.0053, 0.7432, 0.7758], ["F", "4e", 0.086, 0.5177, 0.1476], ["F", "4e", 0.1581, 0.508, 0.602], ["F", "4e", 0.2137, 0.7361, 0.519], ["F", "4e", 0.3869, 0.1067, 0.8908], ["F", "4e", 0.4139, 0.5577, 0.8746], ["F", "4e", 0.4891, 0.6928, 0.2749]], "relaxed_in": "r²SCAN+U (U = 2.7 eV on Mo)", "starting_structure": "a calculated one from the Alexandria database"}, "ground_state": {"method": "r²SCAN+U", "program": "dft", "energy_above_hull_meV_per_atom": 24, "magnetic_order": "ferromagnetic", "kind_of_order_is_decided_in_this_method": false}, "notes_on_the_results": {"notes": ["The remaining notes are on the crystal's structure and ground state.", "The magnetic order is undecided, since the lowest states are too close to rank with confidence."]}, "run_times": {"this_property": ["r²SCAN+U single point with electric field gradients (40 atoms, 72 k-points, spin-polarised): 89 s on 16 vCPUs (AMD EPYC)."]}}